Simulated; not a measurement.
{"material": "amorphous Hf oxynitride with 50% N", "nominal_atomic_percent": {"Hf": 38.46, "N": 30.77, "O": 30.77}, "how_its_cells_were_made": "The learned potential PET-MAD-S 1.6 cooled 6 melts of about 104 atoms (starting temperature 4400 to 4500 K) at 96 to 300 K/ps, with its pressure corrected to DFT's, to 45% of their starting temperature, and then to 300 K in a few ps. VASP, in r²SCAN+rVV10 without spin, then relaxed each glass's atoms and volume at 0 K. Springs kept the hot anions from pairing. So fast a quench leaves more disorder than a real glass has, and the composition may really crystallise or unmix.", "cell": "Number 5 of 6. One cell's values scatter about the glass's.", "atoms_in_the_cell": {"Hf": 40, "N": 32, "O": 32}, "structure": {"method": "A learned potential's quench, last relaxed in r²SCAN+rVV10 by our DFT code.", "cubic_cell_side_angstrom": 11.021, "positions_angstrom": {"Hf": [[5.79, 3.84, 5.5], [1.87, 7.69, 7.65], [2.71, 8.41, 10.42], [1.27, 0.13, 8.84], [7.17, 0.46, 5.88], [7.82, 10.84, 1.27], [5.53, 8.27, 0.86], [5.44, 6.15, 9.05], [0.53, 4.34, 7.58], [10.84, 10.42, 0.82], [10.32, 7.66, 1.81], [8.06, 5.42, 2.19], [9.16, 3.76, 5.13], [5.0, 7.53, 5.74], [3.61, 3.02, 2.84], [10.57, 7.06, 5.01], [2.26, 7.33, 2.47], [1.57, 9.57, 4.96], [3.54, 3.01, 8.26], [8.13, 6.32, 7.23], [2.66, 10.58, 1.58], [4.54, 5.44, 1.5], [1.32, 5.39, 10.57], [9.88, 0.36, 3.7], [7.93, 8.66, 3.81], [8.52, 0.77, 9.23], [4.59, 0.05, 4.25], [9.88, 7.2, 9.87], [6.74, 2.19, 2.88], [9.55, 9.49, 6.96], [2.48, 4.97, 5.08], [6.84, 8.99, 8.62], [2.02, 2.49, 0.03], [3.78, 10.34, 7.11], [5.28, 0.38, 10.33], [1.55, 1.93, 5.45], [6.06, 3.13, 0.05], [0.6, 4.39, 2.48], [9.48, 4.1, 10.58], [7.28, 3.43, 8.13]], "N": [[1.78, 3.19, 3.87], [1.96, 3.74, 9.28], [5.45, 10.23, 5.86], [1.35, 0.52, 10.78], [8.82, 8.09, 8.34], [3.29, 5.59, 3.2], [6.71, 1.92, 9.48], [2.5, 3.41, 6.53], [5.36, 3.61, 1.95], [9.01, 6.96, 3.31], [6.23, 7.33, 7.34], [0.35, 8.52, 6.39], [6.14, 7.75, 10.1], [3.16, 8.49, 6.13], [7.57, 5.25, 8.97], [4.91, 2.25, 4.23], [6.19, 1.17, 1.11], [10.62, 5.17, 9.26], [0.87, 6.21, 1.52], [0.73, 8.21, 3.67], [3.69, 7.22, 0.84], [2.35, 9.53, 8.62], [9.92, 8.74, 0.11], [0.2, 3.54, 0.53], [9.29, 6.01, 0.62], [1.05, 7.28, 9.68], [4.17, 9.92, 0.34], [7.87, 10.65, 7.61], [2.89, 0.29, 5.43], [7.59, 4.48, 6.29], [1.49, 8.98, 1.05], [9.4, 9.79, 2.5]], "O": [[6.34, 2.17, 6.61], [0.7, 5.54, 4.3], [3.05, 1.55, 1.69], [6.31, 6.42, 1.76], [0.62, 0.27, 2.57], [9.15, 2.71, 8.84], [6.63, 0.29, 3.78], [7.22, 4.02, 3.84], [3.56, 6.93, 8.81], [5.19, 4.15, 7.83], [2.68, 4.16, 1.07], [8.63, 1.37, 2.46], [6.14, 7.87, 4.24], [8.65, 1.83, 5.03], [6.87, 9.2, 2.02], [8.74, 7.83, 5.72], [3.33, 9.68, 3.28], [1.57, 5.87, 6.77], [0.25, 0.19, 5.29], [7.84, 3.71, 0.86], [9.36, 0.57, 0.03], [10.84, 2.97, 6.22], [4.54, 5.51, 5.58], [8.73, 10.2, 5.08], [9.72, 4.18, 3.19], [7.19, 10.36, 10.32], [4.07, 2.1, 10.2], [5.17, 10.29, 8.62], [9.98, 5.48, 6.37], [4.99, 4.82, 10.55], [10.39, 10.89, 8.33], [2.81, 1.09, 7.98]]}}, "density": {"method": "The volume that VASP's r²SCAN+rVV10 gave after the learned potential's quench.", "known_error": "It was 4% from the measured density (root mean square) in 45 oxide glasses and dense films.", "g_per_cm3": 10.0}, "thermal_conductivity": {"method": "Calculated by the harmonic theory of Allen and Feldman, in r²SCAN+rVV10 without spin, by our plane-wave PAW DFT code. That relaxed the cell's atoms again at its volume, to 0.003 eV/Å, and found its force constants by perturbation theory, at 500 eV and Γ. They were interpolated to 4×4×4 wavevectors, with the long-ranged forces of the Born charges. A mode's diffusivity sums its couplings to the others by the heat flux, and we gave that sum's delta function a Gaussian's standard deviation of 1.1 meV, which is four spacings of the lower half of the modes. The modes have Bose–Einstein statistics, and the structure is frozen at every temperature. Anharmonicity, the long free paths of sound waves, any electrons' heat and a film's interfaces are left out.", "known_error": "It usually reads low, and it failed its check on films. For about 55 bulk oxide glasses at room temperature, it gave a median 0.8 of the measured value, and 0.65 to 1.1 for eight in ten. About a quarter of those were measured as diffusivities, which we multiplied by our own heat capacities. For 19 oxide and nitride films the median was 0.8 too, but that range was 0.5 to 1.6, and it predicted the changes between one laboratory's films no better than assuming none. In–Zn and In–Ga–Zn oxides read 0.45 to 0.75, and no oxide of Hf or Zr could be checked. Other temperatures are nearly unchecked, and the cold values can be much lower still, as Si₃N₄'s was at 100 K.", "at_300_k_w_per_m_k": 0.814, "along_x_y_and_z_at_300_k_w_per_m_k": [0.772, 0.804, 0.866], "by_temperature_w_per_m_k": {"100 K": 0.404, "150 K": 0.548, "200 K": 0.663, "250 K": 0.75, "300 K": 0.814, "400 K": 0.895, "500 K": 0.94, "600 K": 0.968}}, "dielectric_response": {"method": "Perturbation theory in r²SCAN+rVV10 by our DFT code, on a shifted 2×2×2 mesh, with the ions' part from the harmonic modes at Γ. One soft mode can dominate that part in a cell.", "known_error": "These weren't themselves checked against measurements. In 356 oxide cells both constants were a median 2% above those of a method in VASP, whose static constant erred by about 25% against measured oxides. That one was 1.6 to 1.8 times too high for five of nine films with much La or Zr, and only 0.4 to 0.6 of the four highest measured constants, those of Nb₂O₅, SrTa₂O₆, LaLuO₃ and a bismuth borate.", "electronic_dielectric_constant": 6.09, "static_dielectric_constant": 26.5, "mean_born_charges_e": {"Hf": 4.93, "N": -3.4, "O": -2.77}}, "notes_on_the_results": {"remarks": ["2 of the 6 melts showed Bragg peaks at first, and ended amorphous only when cooled again, faster."]}, "run_times": ["r²SCAN+rVV10 relaxation, perturbation theory with a field and Allen–Feldman sums in our DFT code (104 atoms): 1,302 s on 16 vCPUs (AMD EPYC)."]}